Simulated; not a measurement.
{"formula": "SrPdPtSn2", "space_group": "I-4m2", "property": "relaxed structure and formation energy", "method": {"name": "r²SCAN", "program": "our DFT code", "known_error": "On alloys and other crystals with few anions or none in our tests, it missed measured formation enthalpies by 0.05 eV per atom and volumes by 1.5% on average. Its competing phases and elements may have used any of our builds. Put on one zero, their energies agreed within 0.13 meV per atom in nine of ten, but about one magnetic run in fifty ended in another state."}, "notes": ["A learned potential took the relaxation's first steps, and DFT finished it. No distortion of lower symmetry was looked for, except any that an order of spins or orbitals brings, so the crystal may be unstable against one.", "The values with spin–orbit coupling rest on a further run, with no atom moved. All the others leave it out. In our tests on six compounds, our DFT code and VASP differed by 0.01 eV per atom on average in the coupling's effect on the formation energy.", "The hull is built from a list of measured and predicted phases of these elements, in the same method. Most of those were relaxed by a learned potential and then loosely by DFT, which in a few left the potential's cell as it was.", "In our tests the cohesive energies of 22 transition metals missed by 0.4 eV per atom on average, and a compound carries its elements' errors in proportion.", "The states at the Fermi level are averaged over about 0.1 eV.", "The formation energy is relative to fcc Sr (ferromagnetic in r²SCAN, unlike the real metal; the moments lower that metal by about 8 meV per Sr atom), fcc Pd (ferromagnetic in r²SCAN, unlike the real metal; the moments lower that metal by about 10 meV per Pd atom), fcc Pt and grey Sn.", "Our list of phases has no other structure of this formula, so none was compared.", "r²SCAN puts grey tin, the reference for Sn, about 0.1 eV per atom too far below white tin, the metal (against the real difference in Mehl et al., arXiv:2010.07168). So a metal's formation energy can be about 0.1 eV too high for each Sn atom, as our fit to measured intermetallics also finds, with a wide scatter. That changes its energy above the hull only where elemental Sn is a competing phase."], "structure": {"cell": {"a": 4.698, "c": 10.83}, "sites": [["Sr", "2a", 0, 0, 0], ["Pd", "2c", 0, 0.5, 0.25], ["Pt", "2d", 0, 0.5, 0.75], ["Sn", "4e", 0, 0, 0.3637]], "relaxed_in": "r²SCAN", "before_relaxation": {"source": "a calculated one from the Alexandria database", "space_group": "I-4m2", "cell": {"a": 4.755, "c": 10.82}, "sites": [["Sr", "2a", 0, 0, 0], ["Pd", "2c", 0, 0.5, 0.25], ["Pt", "2d", 0, 0.5, 0.75], ["Sn", "4e", 0, 0, 0.3631]]}}, "values": {"formation_energy_eV_per_atom": -0.747, "energy_above_hull_meV_per_atom": 64, "cohesive_energy_eV_per_atom": 4.37, "band_gap_eV": 0.0, "states_at_fermi_level_per_eV_per_atom": 0.49, "unenhanced_sommerfeld_coefficient_mJ_per_K2_per_mol_of_atoms": 1.17, "density_g_per_cm3": 8.71, "volume_Å3_per_atom": 23.9, "magnetic_order": "none", "formation_energy_with_spin_orbit_eV_per_atom": -0.729, "band_gap_with_spin_orbit_eV": 0.0, "states_at_fermi_level_with_spin_orbit_per_eV_per_atom": 0.49, "dimensions_of_bonding": 3, "is_polar": false, "nearest_neighbours_Å": {"Pd–Sn": 2.65, "Pt–Sn": 2.65, "Sr–Pd": 3.58}, "neighbours": {"Sr": "4 Pd at 3.58 Å, 4 Pt at 3.58 Å and 8 Sn at 3.63 Å [2 more Sn at 3.94 Å]", "Pd": "4 Sn at 2.65 Å, 4 Pt at 3.32 Å and 4 Sr at 3.58 Å", "Pt": "4 Sn at 2.65 Å, 4 Pd at 3.32 Å and 4 Sr at 3.58 Å", "Sn": "2 Pd at 2.65 Å, 2 Pt at 2.65 Å, 1 Sn at 2.95 Å and 4 Sr at 3.63 Å [1 more Sr at 3.94 Å]"}, "lowest_mixture_of_other_formulas": [{"formula": "Sr2PdPt3Sn4", "space_group": "P-4m2", "share_of_atoms": 0.667, "formation_energy_eV_per_atom": -0.843, "structure_is_from": "Alexandria"}, {"formula": "SrPd2Sn2", "space_group": "P2_1/m", "share_of_atoms": 0.333, "formation_energy_eV_per_atom": -0.747, "structure_is_from": "OQMD"}], "energy_above_that_mixture_meV_per_atom": 64}, "notes_on_the_results": {"notes": ["No lower state came from starting with parallel or opposed spins."]}, "run_times": {"relaxation_and_ground_state": ["The learned potential PET-MAD, first guess at the structure, which DFT may not use (5 atoms): 16 s on 4 vCPUs (AMD EPYC).", "Our DFT code, r²SCAN single point, 8 runs: from 9 s (5 atoms, 75 k-points, spin-polarised) to 43 s (10 atoms, 128 k-points, spin-polarised, light settings) on 4 vCPUs (Intel Xeon), summing to 3.4 min.", "Our DFT code, r²SCAN single point (10 atoms, 128 k-points, spin-polarised, light settings): 10 s on 16 vCPUs (AMD EPYC).", "Our DFT code, r²SCAN relaxation (5 atoms, 400 k-points, 6 steps): 27 s on 4 vCPUs (Intel Xeon).", "Our DFT code, r²SCAN single point with band energies (5 atoms, 400 k-points, bands at 172 k-points): 36 s on 4 vCPUs (Intel Xeon).", "Our DFT code, r²SCAN single point with density of states (5 atoms, 147 k-points, 1,176-point k-mesh for the density of states): 27 s on 4 vCPUs (Intel Xeon).", "Our DFT code, r²SCAN+SOC single point with density of states (5 atoms, 147 k-points, 1,176-point k-mesh for the density of states): 17 s on 16 vCPUs (Intel Xeon).", "Together these used 28 vCPU-minutes."]}}